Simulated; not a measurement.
{"material": "Sc₃CoC₄ on InGaP₂(110)", "family": "metallic compounds on III–V and II–VI semiconductors", "design": {"semiconductor": "InGaP2", "face": "(110)", "contact": "Sc3CoC4"}, "name": "Sc₃CoC₄ on InGaP₂(110)", "semiconductor": "InGaP2", "semiconductor_face": "(110)", "contact": "Sc3CoC4", "contact_structure": "relaxed from COD 4109719", "contact_space_group": "Immm", "spin": "none, so any magnetic order is left out", "terminating_element": null, "segregated_element": null, "method": "Periodic cells of alternating semiconductor and contact, each with two interfaces and its own orientation of the contact, which takes the strain. The learned potential PET-MAD chose each cell's endings and arrangement. Our DFT code then relaxed all but the semiconductor's middle in r²SCAN (PAW, 480 eV). A barrier joins r²SCAN's Fermi level to the bulk's HSE06 band edges through the electrostatic potential in that middle, with spin–orbit coupling in the valence edge. It and the interface energy are means of the cell's two interfaces. The interface energy is against the bulk semiconductor and the strained contact, whose strain energy is the learned potential's, at the chemical potentials given, which are in the middle of any range that is left free, and against the pure element for any added atoms. That with no reservoir has each cell at the potentials that favour it least, of those that the two crystals allow with the difference between the two mixed elements held as given. A relaxation has settled once its forces are under 0.12 eV/Å and the next step promises under 0.03 eV, or once they are under 0.35 eV/Å and two steps have gained under 0.03 eV.", "check_against_measurements": {"summary": "This method failed its comparison with measurements on such contacts. Against 47 published barriers of cleanly laid contacts on III–V crystals, nearly all pure metals and two on an antimony-covered face, it was 0.30 eV off (root mean square), and 0.19 eV too low on average. The difference between two contacts on one crystal was 0.22 eV off, which is worse than the 0.17 eV of predicting none, though the difference between two semiconductors under one metal did beat that. These compounds, the ordered alloys and interface energies are unchecked. So these values are this method's, and aren't known to be a real contact's.", "properties": {}}, "notes": ["every interface is clean and at 0 K; the search lets the outer 3 to 4 Å of each crystal mix, which for a reactive metal can take up most or all of the contact, as that may be only 11 Å thick", "the search is short and can miss the lowest arrangement, and the barriers have no image lowering or band bending", "the k-mesh is shifted to leave out the zone's centre, so states at a band's very edge aren't sampled; a negative barrier means that the Fermi level lies in the band, and its size is rough", "VASP supplied the band edges' small steps from the k-mesh to the true extrema, and the spin–orbit shift", "the two mixed elements' chemical potentials differ as the energies of formation of InP and GaP do, or as nearly as the contact allows", "InGaP₂ is an ordered crystal, which stands for the alloy with equal parts"], "caution": "Some of these results are doubtful; see the notes after them.", "electron_barrier_eV": 0.74, "hole_barrier_eV": 1.0, "hse06_band_gap_eV": 1.73, "interface_energy_J_per_m2": -0.02, "interface_energy_with_no_reservoir_J_per_m2": 1.16, "values_are": "means over the cells", "cells_without_a_result": 0, "barrier_standard_error_eV": 0.08, "barrier_standard_error_is": "from the 0.14 eV by which such a contact's cells usually scatter", "chemical_potentials_against_the_elements_eV": {"In": -0.35, "Ga": -0.64, "P": -0.35, "Sc": -0.54, "Co": -1.63, "C": -0.41}, "cells": [{"contact_face": "(001)", "contact_strains_percent": [6.5, -3.4], "area_angstrom2": 91.5, "formula": "C48Co12Ga25In26P55Sc48", "electron_barrier_eV": 0.78, "hole_barrier_eV": 0.95, "interface_energy_J_per_m2": -0.29, "depth_of_the_deepest_atom_whose_bonding_differs_from_the_bulks_angstrom": 3.7, "k_mesh": [4, 2, 1], "largest_force_eV_per_angstrom": 0.109, "relaxation_settled": true, "thickest_mixed_layer_angstrom": 0.0, "contact_atoms": 108, "contact_atoms_over_3.6_angstrom_from_the_semiconductors": 82, "structure_from_the_learned_potential": {"lattice_angstrom": [[4.002, 5.714, 0.0], [-12.006, 5.714, 0.0], [-3.365, 5.32, 41.049]], "species": ["C", "C", "C", "C", "C", "C", "C", "C", "C", "C", "C", "C", "Sc", "Sc", "Sc", "Sc", "Sc", "Sc", "Sc", "Sc", "Sc", "Sc", "Sc", "Sc", "P", "P", "P", "P", "P", "Ga", "In", "P", "In", "In", "P", "In", "In", "P", "P", "P", "Ga", "P", "Ga", "Ga", "Ga", "In", "In", "In", "In", "P", "P", "P", "P", "Ga", "P", "Ga", "P", "Ga", "P", "Ga", "P", "P", "In", "P", "In", "P", "In", "P", "In", "Ga", "P", "Ga", "P", "Ga", "P", "Ga", "P", "P", "In", "P", "In", "P", "In", "P", "In", "Ga", "P", "Ga", "P", "Ga", "P", "Ga", "P", "P", "In", "P", "In", "P", "In", "P", "In", "Ga", "P", "Ga", "P", "Ga", "P", "Ga", "P", "P", "P", "P", "P", "In", "In", "In", "In", "Ga", "Ga", "Ga", "Ga", "P", "P", "P", "In", "P", "P", "P", "P", "P", "Sc", "Sc", "Sc", "Sc", "Sc", "Sc", "Sc", "Sc", "Sc", "Sc", "Sc", "Sc", "C", "C", "C", "C", "C", "C", "C", "C", "C", "C", "C", "C", "Co", "Co", "Co", "Co", "Co", "Co", "Sc", "Sc", "Sc", "Sc", "Sc", "Sc", "C", "C", "C", "C", "C", "C", "C", "C", "C", "C", "C", "C", "Sc", "Sc", "Sc", "Sc", "Sc", "Sc", "Sc", "Sc", "Sc", "Sc", "Sc", "Sc", "C", "C", "C", "C", "C", "C", "C", "C", "C", "C", "C", "C", "Co", "Co", "Co", "Co", "Co", "Co", "Sc", "Sc", "Sc", "Sc", "Sc", "Sc"], "cartesian_positions_angstrom": [[-5.555, 5.063, -17.296], [-3.294, 3.228, -17.283], [-6.656, 6.01, -17.23], [-2.205, 2.274, -17.24], [-1.249, 6.116, -17.241], [-3.596, 7.894, -17.228], [-0.248, 5.071, -17.192], [-4.639, 8.903, -17.176], [2.049, 3.236, -17.123], [-8.896, 7.947, -17.111], [0.071, 0.419, -17.072], [-6.954, 10.79, -17.047], [-1.431, 8.394, -16.775], [-3.4, 5.547, -16.774], [1.893, 5.644, -16.613], [-6.753, 8.423, -16.554], [-0.088, 2.78, -16.547], [-8.788, 5.548, -16.506], [-5.945, 5.28, -15.044], [-2.838, 2.867, -15.008], [-0.837, 5.72, -14.952], [-4.021, 8.205, -14.963], [-9.365, 8.533, -14.86], [-11.622, 5.863, -14.65], [-1.433, 8.341, -14.271], [-3.414, 5.602, -14.265], [1.613, 5.998, -14.149], [-6.777, 7.586, -14.12], [0.135, 2.787, -13.946], [-8.598, 5.726, -13.815], [-1.817, 2.041, -12.313], [-8.168, 10.308, -12.171], [-3.47, 4.297, -12.103], [-6.284, 8.668, -11.867], [-8.174, 4.445, -11.876], [-2.024, 8.799, -11.798], [1.372, 3.703, -11.7], [-10.074, 7.182, -10.19], [-1.924, 6.922, -10.091], [-6.026, 7.004, -10.002], [-7.948, 11.427, -10.014], [-1.957, 1.246, -9.951], [0.13, 5.517, -10.038], [-8.109, 5.815, -9.943], [-4.02, 5.714, -9.918], [-1.993, 8.53, -8.044], [-9.994, 8.53, -8.031], [-1.981, 2.88, -8.004], [-6.003, 8.574, -7.988], [-8.005, 4.412, -8.012], [-7.994, 10.112, -8.016], [-4.008, 4.398, -7.977], [0.025, 4.399, -7.961], [-8.004, 5.714, -6.003], [-6.003, 7.021, -6.003], [-4.002, 5.714, -6.003], [-2.001, 7.021, -6.003], [4.002, 5.714, -6.003], [-10.005, 7.021, -6.003], [0.0, 5.714, -6.003], [-2.001, 1.308, -6.003], [-8.004, 4.406, -4.002], [-6.003, 8.57, -4.002], [-4.002, 4.406, -4.002], [-6.003, 2.857, -4.002], [-8.004, 10.119, -4.002], [2.001, 2.857, -4.002], [0.0, 4.406, -4.002], [-2.001, 2.857, -4.002], [-8.004, 5.714, -2.001], [-6.003, 7.021, -2.001], [-4.002, 5.714, -2.001], [-2.001, 7.021, -2.001], [4.002, 5.714, -2.001], [-10.005, 7.021, -2.001], [0.0, 5.714, -2.001], [-2.001, 1.308, -2.001], [-8.004, 4.406, 0.0], [-6.003, 8.57, 0.0], [-4.002, 4.406, 0.0], [-6.003, 2.857, 0.0], [-8.004, 10.119, 0.0], [2.001, 2.857, 0.0], [0.0, 4.406, 0.0], [-2.001, 2.857, 0.0], [-8.004, 5.714, 2.001], [-6.003, 7.021, 2.001], [-4.002, 5.714, 2.001], [-2.001, 7.021, 2.001], [4.002, 5.714, 2.001], [-10.005, 7.021, 2.001], [0.0, 5.714, 2.001], [-2.001, 1.308, 2.001], [-8.004, 4.406, 4.002], [-6.003, 8.57, 4.002], [-4.002, 4.406, 4.002], [-6.003, 2.857, 4.002], [-8.004, 10.119, 4.002], [2.001, 2.857, 4.002], [0.0, 4.406, 4.002], [-2.001, 2.857, 4.002], [-8.004, 5.714, 6.003], [-6.003, 7.021, 6.003], [-4.002, 5.714, 6.003], [-2.001, 7.021, 6.003], [4.002, 5.714, 6.003], [-10.005, 7.021, 6.003], [0.0, 5.714, 6.003], [-2.001, 1.308, 6.003], [0.011, 4.424, 7.922], [-7.929, 4.348, 7.949], [-8.059, 10.072, 7.968], [-4.093, 4.399, 8.049], [-5.998, 8.628, 7.987], [-2.05, 2.927, 7.978], [-10.056, 8.502, 8.035], [-2.071, 8.248, 8.314], [-3.482, 6.12, 9.635], [-7.933, 5.718, 9.816], [0.277, 5.63, 9.924], [3.802, 5.696, 9.883], [-5.859, 6.971, 9.972], [-1.931, 1.563, 10.097], [-10.074, 6.92, 10.141], [0.54, 3.087, 11.367], [2.971, 4.476, 11.768], [-2.886, 5.372, 11.867], [-0.89, 8.196, 11.968], [-6.032, 7.875, 11.921], [-7.988, 4.864, 11.968], [-2.361, 2.743, 12.516], [-6.626, 10.633, 12.623], [-0.319, 5.579, 12.662], [-8.669, 7.726, 12.605], [-5.432, 5.116, 12.679], [-3.388, 7.994, 12.709], [2.555, 5.181, 14.223], [0.501, 2.33, 14.276], [-2.832, 5.244, 14.431], [-6.08, 7.944, 14.422], [-8.09, 5.121, 14.449], [-0.803, 8.106, 14.488], [-1.659, 1.837, 14.804], [-11.312, 5.653, 14.836], [0.411, 4.75, 14.879], [-6.267, 10.344, 14.894], [-2.629, 2.9, 14.897], [-9.355, 8.473, 14.872], [-8.253, 7.529, 14.915], [-0.675, 5.714, 14.959], [-3.956, 8.545, 14.995], [-5.964, 5.681, 15.0], [-2.942, 7.526, 15.014], [-4.944, 4.678, 15.017], [-3.762, 3.79, 16.487], [-7.13, 6.621, 16.462], [1.544, 3.756, 16.36], [-1.793, 6.591, 16.494], [-5.143, 9.45, 16.454], [-0.464, 0.881, 16.35], [-4.453, 6.605, 16.553], [-7.818, 9.46, 16.394], [0.9, 6.599, 16.426], [-6.455, 3.748, 16.557], [-9.82, 6.607, 16.396], [-1.1, 3.757, 16.428], [-4.885, 4.713, 17.948], [-8.257, 7.566, 17.863], [0.437, 4.705, 17.874], [-2.886, 7.566, 17.945], [-6.256, 10.419, 17.859], [-1.562, 1.85, 17.861], [-2.662, 2.81, 17.892], [-6.02, 5.654, 17.943], [-9.365, 8.511, 17.846], [-0.666, 5.66, 17.901], [-4.022, 8.511, 17.937], [-11.366, 5.652, 17.841], [-2.774, 5.172, 18.715], [-6.137, 8.032, 18.667], [2.535, 5.188, 18.63], [-0.77, 8.029, 18.695], [-8.138, 5.175, 18.667], [0.534, 2.332, 18.63], [-5.442, 5.176, 20.156], [-8.811, 8.046, 20.092], [-0.126, 5.164, 20.134], [-3.441, 8.036, 20.143], [-6.81, 10.906, 20.09], [-2.127, 2.306, 20.132], [-3.33, 5.664, 20.958], [-6.684, 8.516, 20.862], [1.976, 5.658, 20.874], [-5.331, 2.804, 20.941], [-8.688, 5.661, 20.869], [-0.027, 2.803, 20.88], [-5.556, 7.577, 20.879], [-8.925, 10.414, 20.856], [-0.229, 7.566, 20.942], [-7.558, 4.718, 20.886], [-10.924, 7.558, 20.863], [-2.227, 4.713, 20.963], [-4.429, 6.655, 22.382], [-7.801, 9.468, 22.268], [0.864, 6.594, 22.391], [-6.453, 3.741, 22.383], [-9.802, 6.612, 22.284], [-1.132, 3.763, 22.408], [-5.101, 9.458, 22.288], [-0.49, 0.902, 22.316], [-3.782, 3.748, 22.413], [-7.1, 6.602, 22.283], [1.505, 3.753, 22.32], [-1.776, 6.617, 22.419]]}, "structure_relaxed_in_r2scan": {"lattice_angstrom": [[4.002, 5.714, 0.0], [-12.006, 5.714, 0.0], [-3.36, 5.32, 41.043]], "species": ["C", "C", "C", "C", "C", "C", "C", "C", "C", "C", "C", "C", "Sc", "Sc", "Sc", "Sc", "Sc", "Sc", "Sc", "Sc", "Sc", "Sc", "Sc", "Sc", "P", "P", "P", "P", "P", "Ga", "In", "P", "In", "In", "P", "In", "In", "P", "P", "P", "Ga", "P", "Ga", "Ga", "Ga", "In", "In", "In", "In", "P", "P", "P", "P", "Ga", "P", "Ga", "P", "Ga", "P", "Ga", "P", "P", "In", "P", "In", "P", "In", "P", "In", "Ga", "P", "Ga", "P", "Ga", "P", "Ga", "P", "P", "In", "P", "In", "P", "In", "P", "In", "Ga", "P", "Ga", "P", "Ga", "P", "Ga", "P", "P", "In", "P", "In", "P", "In", "P", "In", "Ga", "P", "Ga", "P", "Ga", "P", "Ga", "P", "P", "P", "P", "P", "In", "In", "In", "In", "Ga", "Ga", "Ga", "Ga", "P", "P", "P", "In", "P", "P", "P", "P", "P", "Sc", "Sc", "Sc", "Sc", "Sc", "Sc", "Sc", "Sc", "Sc", "Sc", "Sc", "Sc", "C", "C", "C", "C", "C", "C", "C", "C", "C", "C", "C", "C", "Co", "Co", "Co", "Co", "Co", "Co", "Sc", "Sc", "Sc", "Sc", "Sc", "Sc", "C", "C", "C", "C", "C", "C", "C", "C", "C", "C", "C", "C", "Sc", "Sc", "Sc", "Sc", "Sc", "Sc", "Sc", "Sc", "Sc", "Sc", "Sc", "Sc", "C", "C", "C", "C", "C", "C", "C", "C", "C", "C", "C", "C", "Co", "Co", "Co", "Co", "Co", "Co", "Sc", "Sc", "Sc", "Sc", "Sc", "Sc"], "cartesian_positions_angstrom": [[-5.562, 5.055, -17.299], [-3.292, 3.22, -17.291], [-6.646, 5.996, -17.243], [-2.218, 2.267, -17.252], [-1.263, 6.093, -17.265], [-3.594, 7.92, -17.246], [-0.232, 5.093, -17.226], [-4.666, 8.877, -17.204], [2.056, 3.235, -17.136], [-8.899, 7.952, -17.126], [0.063, 0.427, -17.111], [-6.951, 10.826, -17.052], [-1.436, 8.396, -16.784], [-3.404, 5.554, -16.77], [1.911, 5.64, -16.596], [-6.772, 8.432, -16.538], [-0.091, 2.781, -16.583], [-8.766, 5.565, -16.511], [-5.921, 5.255, -15.029], [-2.829, 2.841, -15.023], [-0.816, 5.67, -14.979], [-4.042, 8.259, -14.962], [-9.377, 8.564, -14.881], [-11.626, 5.839, -14.666], [-1.476, 8.287, -14.306], [-3.395, 5.567, -14.284], [1.619, 5.967, -14.136], [-6.816, 7.549, -14.138], [0.076, 2.823, -13.993], [-8.593, 5.567, -13.863], [-1.906, 2.073, -12.313], [-8.195, 10.294, -12.161], [-3.579, 4.347, -12.085], [-6.32, 8.631, -11.872], [-8.204, 4.403, -11.867], [-2.062, 8.738, -11.838], [1.344, 3.708, -11.707], [-10.071, 7.179, -10.197], [-1.879, 6.953, -10.048], [-6.02, 6.98, -9.998], [-7.948, 11.429, -10.025], [-1.947, 1.253, -9.957], [0.13, 5.52, -10.022], [-8.11, 5.793, -9.944], [-3.94, 5.752, -9.919], [-1.969, 8.556, -8.036], [-9.996, 8.528, -8.043], [-1.988, 2.882, -8.004], [-6.003, 8.564, -8.003], [-8.005, 4.408, -7.999], [-7.993, 10.114, -8.016], [-3.992, 4.421, -7.967], [0.024, 4.393, -7.94], [-8.004, 5.714, -6.003], [-6.003, 7.021, -6.003], [-4.002, 5.714, -6.003], [-2.001, 7.021, -6.003], [4.002, 5.714, -6.003], [-10.005, 7.021, -6.003], [0.0, 5.714, -6.003], [-2.001, 1.308, -6.003], [-8.004, 4.406, -4.002], [-6.003, 8.57, -4.002], [-4.002, 4.406, -4.002], [-6.003, 2.857, -4.002], [-8.004, 10.119, -4.002], [2.001, 2.857, -4.002], [0.0, 4.406, -4.002], [-2.001, 2.857, -4.002], [-8.004, 5.714, -2.001], [-6.003, 7.021, -2.001], [-4.002, 5.714, -2.001], [-2.001, 7.021, -2.001], [4.002, 5.714, -2.001], [-10.005, 7.021, -2.001], [0.0, 5.714, -2.001], [-2.001, 1.308, -2.001], [-8.004, 4.406, 0.0], [-6.003, 8.57, 0.0], [-4.002, 4.406, 0.0], [-6.003, 2.857, 0.0], [-8.004, 10.119, 0.0], [2.001, 2.857, 0.0], [0.0, 4.406, 0.0], [-2.001, 2.857, 0.0], [-8.004, 5.714, 2.001], [-6.003, 7.021, 2.001], [-4.002, 5.714, 2.001], [-2.001, 7.021, 2.001], [4.002, 5.714, 2.001], [-10.005, 7.021, 2.001], [0.0, 5.714, 2.001], [-2.001, 1.308, 2.001], [-8.004, 4.406, 4.002], [-6.003, 8.57, 4.002], [-4.002, 4.406, 4.002], [-6.003, 2.857, 4.002], [-8.004, 10.119, 4.002], [2.001, 2.857, 4.002], [0.0, 4.406, 4.002], [-2.001, 2.857, 4.002], [-8.004, 5.714, 6.003], [-6.003, 7.021, 6.003], [-4.002, 5.714, 6.003], [-2.001, 7.021, 6.003], [4.002, 5.714, 6.003], [-10.005, 7.021, 6.003], [0.0, 5.714, 6.003], [-2.001, 1.308, 6.003], [-0.021, 4.39, 7.91], [-7.932, 4.347, 7.945], [-8.068, 10.083, 7.968], [-4.105, 4.403, 8.056], [-6.003, 8.639, 7.985], [-2.084, 2.894, 8.006], [-10.06, 8.511, 8.017], [-2.078, 8.24, 8.345], [-3.51, 6.119, 9.649], [-7.937, 5.723, 9.827], [0.148, 5.595, 9.915], [3.784, 5.724, 9.877], [-5.891, 6.997, 9.973], [-2.007, 1.496, 10.119], [-10.093, 6.93, 10.084], [0.62, 3.082, 11.398], [2.974, 4.478, 11.78], [-2.859, 5.406, 11.876], [-0.88, 8.234, 11.965], [-6.0, 7.852, 11.949], [-8.007, 4.896, 11.988], [-2.356, 2.751, 12.511], [-6.625, 10.662, 12.672], [-0.266, 5.615, 12.668], [-8.638, 7.735, 12.627], [-5.426, 5.121, 12.731], [-3.38, 8.018, 12.732], [2.553, 5.189, 14.217], [0.524, 2.352, 14.263], [-2.816, 5.256, 14.423], [-6.072, 7.94, 14.44], [-8.081, 5.133, 14.454], [-0.797, 8.118, 14.469], [-1.631, 1.882, 14.82], [-11.324, 5.614, 14.86], [0.407, 4.775, 14.877], [-6.247, 10.358, 14.926], [-2.629, 2.899, 14.913], [-9.346, 8.466, 14.906], [-8.249, 7.54, 14.94], [-0.669, 5.738, 14.966], [-3.954, 8.539, 15.019], [-5.957, 5.679, 15.02], [-2.935, 7.541, 15.03], [-4.921, 4.693, 15.028], [-3.758, 3.766, 16.477], [-7.134, 6.609, 16.466], [1.545, 3.754, 16.362], [-1.773, 6.622, 16.486], [-5.119, 9.469, 16.455], [-0.461, 0.887, 16.34], [-4.445, 6.603, 16.549], [-7.806, 9.465, 16.408], [0.898, 6.621, 16.426], [-6.439, 3.761, 16.545], [-9.814, 6.603, 16.411], [-1.096, 3.776, 16.429], [-4.868, 4.72, 17.941], [-8.245, 7.571, 17.864], [0.438, 4.714, 17.877], [-2.876, 7.572, 17.941], [-6.234, 10.432, 17.857], [-1.55, 1.861, 17.857], [-2.67, 2.795, 17.878], [-6.017, 5.652, 17.938], [-9.36, 8.508, 17.851], [-0.667, 5.663, 17.894], [-4.013, 8.509, 17.935], [-11.367, 5.643, 17.844], [-2.767, 5.182, 18.699], [-6.125, 8.032, 18.66], [2.539, 5.191, 18.626], [-0.767, 8.041, 18.695], [-8.128, 5.175, 18.668], [0.538, 2.339, 18.627], [-5.436, 5.182, 20.145], [-8.802, 8.048, 20.092], [-0.124, 5.181, 20.141], [-3.435, 8.041, 20.149], [-6.803, 10.904, 20.085], [-2.124, 2.319, 20.129], [-3.333, 5.664, 20.949], [-6.682, 8.512, 20.858], [1.98, 5.649, 20.873], [-5.332, 2.802, 20.937], [-8.693, 5.649, 20.872], [-0.036, 2.79, 20.882], [-5.548, 7.575, 20.874], [-8.911, 10.418, 20.86], [-0.22, 7.569, 20.937], [-7.55, 4.721, 20.886], [-10.907, 7.578, 20.867], [-2.225, 4.715, 20.953], [-4.433, 6.621, 22.38], [-7.796, 9.469, 22.275], [0.881, 6.606, 22.39], [-6.438, 3.769, 22.384], [-9.802, 6.609, 22.283], [-1.141, 3.746, 22.413], [-5.109, 9.466, 22.276], [-0.48, 0.899, 22.305], [-3.783, 3.758, 22.394], [-7.098, 6.607, 22.279], [1.512, 3.752, 22.304], [-1.767, 6.623, 22.394]]}}, {"contact_face": "(110)", "contact_strains_percent": [3.6, 0.8], "area_angstrom2": 68.6, "formula": "C35Co8Ga18In18P39Sc31", "electron_barrier_eV": 0.64, "hole_barrier_eV": 1.09, "interface_energy_J_per_m2": 0.29, "rough_electron_barriers_at_the_semiconductors_upper_and_lower_faces_from_the_field_in_its_middle_eV": [0.54, 0.75], "k_mesh": [6, 2, 1], "largest_force_eV_per_angstrom": 0.076, "relaxation_settled": true, "thickest_mixed_layer_angstrom": 2.4, "contact_atoms": 74, "contact_atoms_over_3.6_angstrom_from_the_semiconductors": 46, "structure_from_the_learned_potential": {"lattice_angstrom": [[0.0, 5.714, 0.0], [-12.006, 0.0, 0.0], [0.75, 1.033, 37.883]], "species": ["Sc", "Sc", "Co", "Co", "C", "C", "C", "C", "C", "C", "C", "C", "Sc", "Sc", "Sc", "Sc", "Sc", "Sc", "P", "In", "In", "P", "P", "P", "P", "Ga", "P", "Ga", "Ga", "In", "In", "In", "P", "P", "P", "Ga", "P", "Ga", "P", "Ga", "P", "P", "In", "P", "In", "P", "In", "Ga", "P", "Ga", "P", "Ga", "P", "P", "In", "P", "In", "P", "In", "Ga", "P", "Ga", "P", "Ga", "P", "P", "In", "P", "In", "P", "In", "Ga", "P", "Ga", "P", "Ga", "P", "P", "P", "P", "In", "In", "In", "Ga", "Ga", "Ga", "P", "P", "P", "Sc", "In", "P", "P", "Sc", "Sc", "Sc", "Sc", "P", "C", "C", "C", "Sc", "Sc", "Co", "Co", "C", "C", "C", "C", "Sc", "Sc", "Sc", "Sc", "C", "C", "C", "C", "Co", "Co", "Sc", "Sc", "C", "C", "C", "C", "Sc", "Sc", "Sc", "Sc", "C", "C", "C", "C", "Co", "Co", "Sc", "Sc", "C", "C", "C", "C", "Sc", "Sc", "Sc", "Sc", "C", "C", "C", "C"], "cartesian_positions_angstrom": [[-6.134, 1.152, -16.048], [-0.125, 3.917, -15.695], [-6.122, 3.999, -15.878], [-0.156, 0.917, -15.59], [-4.695, 5.094, -15.022], [-7.559, 5.103, -14.987], [-10.966, 2.004, -14.8], [-1.51, 1.984, -14.624], [-1.983, 3.249, -14.557], [-4.436, 0.684, -14.68], [-7.807, 0.691, -14.615], [-10.235, 3.024, -14.413], [-4.24, 2.872, -14.426], [-7.94, 2.89, -14.369], [-2.424, 5.493, -14.264], [-9.831, 5.515, -14.241], [-6.05, 5.608, -13.195], [-1.764, 2.906, -12.297], [-11.958, 4.753, -12.208], [-5.984, 2.693, -11.958], [-10.14, 3.022, -11.91], [-3.907, 4.336, -11.939], [-7.993, 4.392, -11.845], [-1.994, 1.362, -10.17], [-10.033, 1.316, -10.031], [-0.05, 5.727, -10.035], [-5.97, 1.213, -9.927], [-3.912, 5.664, -9.956], [-8.026, 5.707, -9.89], [-1.98, 2.802, -8.061], [-5.98, 2.88, -7.983], [-10.033, 2.866, -7.99], [-0.013, 4.419, -8.037], [-3.958, 4.384, -7.973], [-8.02, 4.387, -7.952], [-8.004, 0.0, -6.003], [-10.005, 1.308, -6.003], [-4.002, 0.0, -6.003], [-6.003, 1.308, -6.003], [0.0, 0.0, -6.003], [-2.001, 1.308, -6.003], [-8.004, 4.406, -4.002], [-10.005, 2.857, -4.002], [-4.002, 4.406, -4.002], [-6.003, 2.857, -4.002], [0.0, 4.406, -4.002], [-2.001, 2.857, -4.002], [-8.004, 0.0, -2.001], [-10.005, 1.308, -2.001], [-4.002, 0.0, -2.001], [-6.003, 1.308, -2.001], [0.0, 0.0, -2.001], [-2.001, 1.308, -2.001], [-8.004, 4.406, 0.0], [-10.005, 2.857, 0.0], [-4.002, 4.406, 0.0], [-6.003, 2.857, 0.0], [0.0, 4.406, 0.0], [-2.001, 2.857, 0.0], [-8.004, 0.0, 2.001], [-10.005, 1.308, 2.001], [-4.002, 0.0, 2.001], [-6.003, 1.308, 2.001], [0.0, 0.0, 2.001], [-2.001, 1.308, 2.001], [-8.004, 4.406, 4.002], [-10.005, 2.857, 4.002], [-4.002, 4.406, 4.002], [-6.003, 2.857, 4.002], [0.0, 4.406, 4.002], [-2.001, 2.857, 4.002], [-8.004, 0.0, 6.003], [-10.005, 1.308, 6.003], [-4.002, 0.0, 6.003], [-6.003, 1.308, 6.003], [0.0, 0.0, 6.003], [-2.001, 1.308, 6.003], [-0.044, 4.354, 7.955], [-4.094, 4.282, 7.92], [-7.987, 4.554, 8.02], [-9.941, 2.927, 8.055], [-6.084, 2.661, 8.051], [-2.07, 2.768, 8.084], [-0.287, 5.726, 9.822], [-4.043, 5.548, 9.878], [-8.293, 0.208, 10.064], [-2.233, 1.236, 10.122], [-8.882, 2.498, 10.386], [-5.987, 1.194, 10.319], [-6.52, 3.958, 10.691], [-11.37, 1.963, 11.573], [-11.567, 4.685, 11.728], [-3.97, 3.92, 11.824], [-7.812, 1.304, 12.707], [-9.372, 3.936, 12.753], [-2.95, 1.175, 12.769], [-1.626, 3.915, 12.996], [-6.894, 4.692, 13.069], [-3.788, 4.885, 13.37], [-0.933, 1.888, 13.466], [-9.892, 1.907, 13.454], [-11.41, 0.302, 14.127], [-5.221, 3.098, 14.114], [-5.303, 0.328, 14.154], [-11.394, 3.086, 14.348], [-6.828, 1.454, 14.927], [-3.847, 1.449, 14.997], [-9.934, 4.286, 15.068], [-0.833, 4.279, 15.136], [-9.109, 1.951, 15.495], [-3.09, 4.866, 15.496], [-7.672, 4.81, 15.492], [-1.624, 1.949, 15.554], [-6.832, 2.589, 15.844], [-9.92, 5.413, 15.972], [-3.875, 2.588, 15.923], [-0.814, 5.425, 16.009], [-11.364, 0.859, 16.881], [-5.366, 3.733, 16.77], [-5.378, 0.884, 16.741], [-11.359, 3.707, 16.89], [-9.901, 2.01, 17.779], [-3.88, 4.912, 17.685], [-0.822, 2.012, 17.812], [-6.866, 4.913, 17.655], [-9.13, 5.461, 18.181], [-3.087, 2.636, 18.129], [-7.648, 2.623, 18.112], [-1.601, 5.458, 18.197], [-3.887, 0.361, 18.538], [-9.894, 3.163, 18.669], [-6.86, 0.362, 18.528], [-0.825, 3.168, 18.679], [-11.369, 4.324, 19.546], [-5.369, 1.517, 19.35], [-5.387, 4.394, 19.402], [-11.349, 1.476, 19.598], [-9.886, 5.471, 20.422], [-3.858, 2.757, 20.222], [-0.837, 5.499, 20.396], [-6.894, 2.756, 20.224], [-9.084, 3.245, 20.911], [-3.069, 0.426, 20.766], [-7.67, 0.422, 20.778], [-1.646, 3.244, 20.943], [-3.887, 3.885, 21.133], [-9.868, 0.862, 21.395], [-6.861, 3.888, 21.154], [-0.865, 0.91, 21.329]]}, "structure_relaxed_in_r2scan": {"lattice_angstrom": [[0.0, 5.714, 0.0], [-12.006, 0.0, 0.0], [0.733, 1.04, 37.869]], "species": ["Sc", "Sc", "Co", "Co", "C", "C", "C", "C", "C", "C", "C", "C", "Sc", "Sc", "Sc", "Sc", "Sc", "Sc", "P", "In", "In", "P", "P", "P", "P", "Ga", "P", "Ga", "Ga", "In", "In", "In", "P", "P", "P", "Ga", "P", "Ga", "P", "Ga", "P", "P", "In", "P", "In", "P", "In", "Ga", "P", "Ga", "P", "Ga", "P", "P", "In", "P", "In", "P", "In", "Ga", "P", "Ga", "P", "Ga", "P", "P", "In", "P", "In", "P", "In", "Ga", "P", "Ga", "P", "Ga", "P", "P", "P", "P", "In", "In", "In", "Ga", "Ga", "Ga", "P", "P", "P", "Sc", "In", "P", "P", "Sc", "Sc", "Sc", "Sc", "P", "C", "C", "C", "Sc", "Sc", "Co", "Co", "C", "C", "C", "C", "Sc", "Sc", "Sc", "Sc", "C", "C", "C", "C", "Co", "Co", "Sc", "Sc", "C", "C", "C", "C", "Sc", "Sc", "Sc", "Sc", "C", "C", "C", "C", "Co", "Co", "Sc", "Sc", "C", "C", "C", "C", "Sc", "Sc", "Sc", "Sc", "C", "C", "C", "C"], "cartesian_positions_angstrom": [[-6.14, 1.136, -16.002], [-0.16, 3.911, -15.732], [-6.121, 4.001, -15.857], [-0.188, 0.949, -15.715], [-4.684, 5.135, -15.044], [-7.6, 5.143, -14.996], [-11.038, 2.001, -14.862], [-1.645, 2.025, -14.561], [-1.969, 3.349, -14.54], [-4.419, 0.714, -14.66], [-7.813, 0.736, -14.581], [-10.238, 2.912, -14.363], [-4.205, 2.881, -14.408], [-7.964, 2.919, -14.325], [-2.409, 5.544, -14.262], [-9.826, 5.601, -14.274], [-6.046, 5.612, -13.204], [-1.769, 2.926, -12.329], [-11.955, 4.781, -12.217], [-5.988, 2.671, -11.971], [-10.165, 2.996, -11.938], [-3.92, 4.361, -11.944], [-8.008, 4.385, -11.86], [-2.01, 1.366, -10.174], [-10.038, 1.323, -10.032], [-0.056, 5.738, -10.038], [-5.973, 1.205, -9.93], [-3.918, 5.655, -9.95], [-8.033, 5.71, -9.912], [-1.982, 2.802, -8.074], [-5.989, 2.87, -8.002], [-10.038, 2.866, -8.009], [-0.02, 4.424, -8.028], [-3.967, 4.376, -7.958], [-8.021, 4.386, -7.955], [-8.004, 0.0, -6.003], [-10.005, 1.308, -6.003], [-4.002, 0.0, -6.003], [-6.003, 1.308, -6.003], [0.0, 0.0, -6.003], [-2.001, 1.308, -6.003], [-8.004, 4.406, -4.002], [-10.005, 2.857, -4.002], [-4.002, 4.406, -4.002], [-6.003, 2.857, -4.002], [0.0, 4.406, -4.002], [-2.001, 2.857, -4.002], [-8.004, 0.0, -2.001], [-10.005, 1.308, -2.001], [-4.002, 0.0, -2.001], [-6.003, 1.308, -2.001], [0.0, 0.0, -2.001], [-2.001, 1.308, -2.001], [-8.004, 4.406, 0.0], [-10.005, 2.857, 0.0], [-4.002, 4.406, 0.0], [-6.003, 2.857, 0.0], [0.0, 4.406, 0.0], [-2.001, 2.857, 0.0], [-8.004, 0.0, 2.001], [-10.005, 1.308, 2.001], [-4.002, 0.0, 2.001], [-6.003, 1.308, 2.001], [0.0, 0.0, 2.001], [-2.001, 1.308, 2.001], [-8.004, 4.406, 4.002], [-10.005, 2.857, 4.002], [-4.002, 4.406, 4.002], [-6.003, 2.857, 4.002], [0.0, 4.406, 4.002], [-2.001, 2.857, 4.002], [-8.004, 0.0, 6.003], [-10.005, 1.308, 6.003], [-4.002, 0.0, 6.003], [-6.003, 1.308, 6.003], [0.0, 0.0, 6.003], [-2.001, 1.308, 6.003], [-0.042, 4.381, 7.972], [-4.125, 4.288, 7.928], [-7.978, 4.542, 7.999], [-9.955, 2.929, 8.063], [-6.105, 2.654, 8.039], [-2.073, 2.8, 8.101], [-0.157, 5.867, 9.797], [-4.05, 5.576, 9.884], [-8.414, 0.198, 10.065], [-2.222, 1.224, 10.093], [-8.742, 2.649, 10.377], [-6.013, 1.227, 10.309], [-6.47, 3.995, 10.638], [-11.383, 2.027, 11.525], [-11.598, 4.667, 11.738], [-3.971, 3.899, 11.803], [-7.835, 1.325, 12.633], [-9.357, 3.97, 12.652], [-2.96, 1.16, 12.698], [-1.661, 3.909, 12.964], [-6.912, 4.705, 13.023], [-3.798, 4.871, 13.355], [-0.964, 1.883, 13.406], [-9.906, 1.909, 13.38], [-11.422, 0.33, 14.072], [-5.229, 3.108, 14.087], [-5.311, 0.354, 14.13], [-11.417, 3.157, 14.243], [-6.841, 1.479, 14.918], [-3.87, 1.45, 14.999], [-9.935, 4.285, 15.056], [-0.85, 4.29, 15.098], [-9.137, 1.991, 15.426], [-3.097, 4.889, 15.455], [-7.699, 4.846, 15.437], [-1.643, 1.962, 15.494], [-6.844, 2.591, 15.832], [-9.944, 5.422, 15.926], [-3.904, 2.586, 15.908], [-0.828, 5.424, 15.955], [-11.381, 0.858, 16.811], [-5.376, 3.767, 16.712], [-5.394, 0.901, 16.756], [-11.376, 3.702, 16.854], [-9.902, 2.036, 17.703], [-3.896, 4.927, 17.642], [-0.848, 2.037, 17.72], [-6.876, 4.926, 17.603], [-9.126, 5.482, 18.122], [-3.089, 2.651, 18.106], [-7.667, 2.644, 18.074], [-1.625, 5.475, 18.153], [-3.894, 0.366, 18.515], [-9.896, 3.173, 18.636], [-6.884, 0.369, 18.508], [-0.856, 3.19, 18.626], [-11.376, 4.351, 19.515], [-5.388, 1.532, 19.372], [-5.405, 4.42, 19.354], [-11.38, 1.516, 19.48], [-9.923, 5.512, 20.367], [-3.91, 2.759, 20.217], [-0.857, 5.528, 20.348], [-6.886, 2.77, 20.221], [-9.096, 3.276, 20.864], [-3.082, 0.426, 20.748], [-7.683, 0.432, 20.76], [-1.668, 3.258, 20.913], [-3.921, 3.874, 21.125], [-9.906, 0.881, 21.331], [-6.866, 3.881, 21.152], [-0.869, 0.946, 21.242]]}}, {"contact_face": "(001)", "contact_strains_percent": [2.8, -6.1], "area_angstrom2": 114.3, "formula": "C64Co16Ga35In32P69Sc66", "electron_barrier_eV": 0.78, "hole_barrier_eV": 0.95, "interface_energy_J_per_m2": -0.07, "rough_electron_barriers_at_the_semiconductors_upper_and_lower_faces_from_the_field_in_its_middle_eV": [0.6, 0.97], "depth_of_the_deepest_atom_whose_bonding_differs_from_the_bulks_angstrom": 3.8, "k_mesh": [4, 2, 1], "largest_force_eV_per_angstrom": 0.094, "relaxation_settled": true, "thickest_mixed_layer_angstrom": 2.6, "contact_atoms": 146, "contact_atoms_over_3.6_angstrom_from_the_semiconductors": 112, "structure_from_the_learned_potential": {"lattice_angstrom": [[4.002, 5.714, 0.0], [-12.006, 11.427, 0.0], [-4.359, 1.996, 42.012]], "species": ["C", "C", "C", "C", "C", "C", "C", "C", "C", "C", "C", "C", "C", "C", "C", "C", "Sc", "Sc", "Sc", "Sc", "Sc", "Sc", "Sc", "Sc", "Sc", "Sc", "Sc", "Sc", "Sc", "Sc", "Sc", "Sc", "P", "P", "P", "P", "P", "P", "In", "In", "Ga", "P", "P", "Ga", "P", "Ga", "Ga", "Ga", "In", "In", "P", "In", "In", "In", "P", "P", "P", "P", "Ga", "P", "Ga", "P", "Ga", "P", "Ga", "P", "Ga", "P", "P", "In", "P", "In", "P", "In", "P", "In", "P", "In", "Ga", "P", "Ga", "P", "Ga", "P", "Ga", "P", "Ga", "P", "P", "In", "P", "In", "P", "In", "P", "In", "P", "In", "Ga", "P", "Ga", "P", "Ga", "P", "Ga", "P", "Ga", "P", "P", "In", "P", "In", "P", "In", "P", "In", "P", "In", "Ga", "P", "Ga", "P", "Ga", "P", "Ga", "P", "Ga", "P", "P", "P", "P", "P", "P", "In", "In", "In", "In", "In", "Ga", "Ga", "Ga", "Ga", "P", "Ga", "P", "P", "P", "P", "P", "P", "P", "P", "Sc", "In", "P", "In", "In", "Sc", "In", "In", "Ga", "Ga", "Ga", "Ga", "Ga", "P", "P", "P", "P", "P", "Sc", "Sc", "Sc", "Sc", "Sc", "Sc", "Sc", "Sc", "Sc", "Sc", "Sc", "Sc", "Sc", "Sc", "Sc", "Sc", "C", "C", "C", "C", "C", "C", "C", "C", "C", "C", "C", "C", "C", "C", "C", "C", "Co", "Co", "Co", "Co", "Co", "Co", "Co", "Co", "Sc", "Sc", "Sc", "Sc", "Sc", "Sc", "Sc", "Sc", "C", "C", "C", "C", "C", "C", "C", "C", "C", "C", "C", "C", "C", "C", "C", "C", "Sc", "Sc", "Sc", "Sc", "Sc", "Sc", "Sc", "Sc", "Sc", "Sc", "Sc", "Sc", "Sc", "Sc", "Sc", "Sc", "C", "C", "C", "C", "C", "C", "C", "C", "C", "C", "C", "C", "C", "C", "C", "C", "Co", "Co", "Co", "Co", "Co", "Co", "Co", "Co", "Sc", "Sc", "Sc", "Sc", "Sc", "Sc", "Sc", "Sc"], "cartesian_positions_angstrom": [[-8.581, 10.753, -15.059], [1.953, 4.312, -15.102], [-0.078, 1.398, -15.095], [-8.814, 15.089, -15.085], [-10.818, 12.241, -15.081], [-0.275, 5.768, -15.069], [-5.031, 8.581, -14.974], [-3.776, 7.898, -14.978], [-1.52, 6.418, -15.033], [-7.329, 10.072, -14.996], [-6.578, 13.562, -15.002], [-3.023, 11.448, -14.956], [-5.312, 12.943, -14.968], [-2.264, 2.95, -15.034], [-1.799, 10.729, -14.953], [-3.545, 3.52, -14.998], [-0.135, 3.571, -14.495], [-8.74, 12.94, -14.441], [-6.737, 15.762, -14.442], [1.838, 6.478, -14.427], [-5.179, 10.763, -14.32], [-3.624, 5.686, -14.359], [-7.194, 7.907, -14.292], [-1.606, 8.557, -14.244], [-8.175, 10.584, -12.781], [-4.347, 8.154, -12.718], [2.507, 4.029, -12.715], [-0.695, 5.96, -12.677], [-11.46, 12.548, -12.648], [-6.108, 13.241, -12.579], [-2.341, 11.121, -12.586], [-2.658, 3.212, -12.608], [-6.781, 15.714, -11.96], [-8.9, 13.046, -11.931], [-0.093, 3.563, -11.974], [-4.901, 10.552, -11.854], [-3.279, 5.806, -11.868], [1.903, 6.432, -11.859], [-7.238, 8.457, -11.343], [-1.54, 8.375, -11.1], [-7.687, 16.902, -10.126], [-6.09, 12.766, -9.956], [-9.727, 12.613, -9.969], [-4.488, 5.052, -10.031], [-6.155, 6.764, -9.875], [-7.79, 11.073, -9.878], [0.609, 6.707, -9.741], [-4.262, 11.372, -9.688], [-1.982, 2.76, -8.195], [-1.926, 8.385, -8.18], [-0.027, 4.577, -8.174], [1.914, 2.956, -8.044], [-6.06, 14.282, -7.988], [-5.984, 8.512, -7.955], [-8.016, 15.884, -8.04], [-3.959, 9.961, -7.887], [-3.98, 4.352, -7.897], [-7.999, 10.0, -7.834], [-8.004, 11.427, -6.003], [-6.003, 12.735, -6.003], [-4.002, 5.714, -6.003], [-2.001, 7.021, -6.003], [-4.002, 11.427, -6.003], [-6.003, 7.021, -6.003], [4.002, 5.714, -6.003], [-10.005, 12.735, -6.003], [0.0, 5.714, -6.003], [2.001, 7.021, -6.003], [-8.004, 10.119, -4.002], [-6.003, 14.284, -4.002], [-4.002, 4.406, -4.002], [-2.001, 8.57, -4.002], [-4.002, 10.119, -4.002], [-6.003, 8.57, -4.002], [-8.004, 15.833, -4.002], [2.001, 2.857, -4.002], [0.0, 4.406, -4.002], [-2.001, 2.857, -4.002], [-8.004, 11.427, -2.001], [-6.003, 12.735, -2.001], [-4.002, 5.714, -2.001], [-2.001, 7.021, -2.001], [-4.002, 11.427, -2.001], [-6.003, 7.021, -2.001], [4.002, 5.714, -2.001], [-10.005, 12.735, -2.001], [0.0, 5.714, -2.001], [2.001, 7.021, -2.001], [-8.004, 10.119, 0.0], [-6.003, 14.284, 0.0], [-4.002, 4.406, 0.0], [-2.001, 8.57, 0.0], [-4.002, 10.119, 0.0], [-6.003, 8.57, 0.0], [-8.004, 15.833, 0.0], [2.001, 2.857, 0.0], [0.0, 4.406, 0.0], [-2.001, 2.857, 0.0], [-8.004, 11.427, 2.001], [-6.003, 12.735, 2.001], [-4.002, 5.714, 2.001], [-2.001, 7.021, 2.001], [-4.002, 11.427, 2.001], [-6.003, 7.021, 2.001], [4.002, 5.714, 2.001], [-10.005, 12.735, 2.001], [0.0, 5.714, 2.001], [2.001, 7.021, 2.001], [-8.004, 10.119, 4.002], [-6.003, 14.284, 4.002], [-4.002, 4.406, 4.002], [-2.001, 8.57, 4.002], [-4.002, 10.119, 4.002], [-6.003, 8.57, 4.002], [-8.004, 15.833, 4.002], [2.001, 2.857, 4.002], [0.0, 4.406, 4.002], [-2.001, 2.857, 4.002], [-8.004, 11.427, 6.003], [-6.003, 12.735, 6.003], [-4.002, 5.714, 6.003], [-2.001, 7.021, 6.003], [-4.002, 11.427, 6.003], [-6.003, 7.021, 6.003], [4.002, 5.714, 6.003], [-10.005, 12.735, 6.003], [0.0, 5.714, 6.003], [2.001, 7.021, 6.003], [-0.024, 4.303, 7.845], [-3.99, 4.34, 7.892], [-8.052, 15.844, 7.995], [-8.017, 10.025, 7.981], [-3.956, 10.168, 8.075], [-9.99, 14.242, 8.01], [-5.954, 8.59, 8.02], [-6.081, 14.26, 8.04], [-2.013, 8.534, 8.084], [-2.01, 2.748, 8.112], [0.104, 5.652, 9.7], [-3.928, 5.709, 9.729], [-8.076, 11.273, 9.977], [-8.104, 17.12, 9.998], [-9.998, 12.617, 9.953], [-3.985, 11.556, 10.036], [-6.104, 12.656, 10.042], [-1.925, 6.997, 10.162], [-5.885, 7.101, 10.133], [1.909, 7.069, 10.243], [0.132, 4.015, 11.385], [-3.989, 4.411, 11.664], [-7.986, 15.733, 11.951], [-8.17, 9.908, 12.076], [-0.1, 7.505, 12.234], [-9.962, 13.93, 12.153], [-4.259, 10.673, 12.215], [-5.958, 8.758, 12.178], [-6.148, 13.967, 12.205], [-3.461, 6.825, 12.509], [-1.864, 3.756, 12.903], [-2.107, 9.484, 12.865], [-10.868, 11.613, 13.301], [0.692, 5.181, 13.314], [-8.678, 10.495, 14.349], [-1.634, 5.962, 14.481], [-3.35, 11.123, 14.498], [-5.22, 7.899, 14.58], [-6.818, 13.1, 14.662], [0.271, 8.641, 14.838], [1.674, 3.841, 14.972], [-0.332, 0.978, 14.981], [-9.692, 12.864, 15.561], [-7.696, 15.631, 15.605], [-4.471, 5.468, 15.567], [-6.013, 10.613, 15.58], [-2.455, 8.391, 15.6], [-4.094, 13.53, 15.625], [1.093, 6.306, 15.711], [-0.945, 3.397, 15.73], [-8.79, 10.292, 17.185], [-3.282, 10.943, 17.201], [-5.273, 8.071, 17.19], [-6.817, 13.142, 17.247], [-1.746, 5.934, 17.282], [0.249, 8.78, 17.335], [1.712, 3.822, 17.456], [-0.248, 0.929, 17.459], [-6.886, 15.321, 17.931], [-5.147, 5.912, 17.887], [-7.409, 7.421, 17.874], [-6.64, 10.97, 17.887], [-8.904, 12.438, 17.948], [-3.892, 5.259, 17.918], [-5.419, 10.243, 17.882], [-8.172, 15.878, 17.991], [-4.659, 13.82, 17.898], [-3.152, 8.768, 17.904], [-1.902, 8.104, 17.941], [-10.151, 13.071, 18.013], [0.358, 6.613, 18.014], [-1.641, 3.781, 18.016], [-0.403, 3.114, 18.046], [1.62, 5.998, 18.05], [-4.289, 9.522, 19.39], [-6.282, 6.676, 19.388], [-5.757, 14.54, 19.425], [2.733, 5.228, 19.531], [-0.79, 7.375, 19.462], [-7.765, 11.669, 19.426], [0.734, 2.378, 19.53], [-2.779, 4.536, 19.457], [-5.029, 12.031, 19.403], [-7.034, 9.176, 19.398], [-10.491, 11.293, 19.525], [1.969, 7.742, 19.556], [-1.543, 9.886, 19.437], [-8.499, 14.15, 19.534], [-0.042, 4.88, 19.554], [-3.542, 7.023, 19.435], [-3.158, 8.821, 20.887], [-5.161, 5.964, 20.888], [-4.642, 13.808, 20.901], [-8.131, 15.943, 20.98], [0.354, 6.674, 20.964], [-6.642, 10.952, 20.899], [-10.133, 13.086, 20.983], [-1.648, 3.82, 20.964], [-5.408, 10.252, 20.889], [-7.409, 7.396, 20.889], [-6.89, 15.233, 20.959], [1.59, 5.946, 20.982], [-1.926, 8.107, 20.906], [-8.894, 12.371, 20.963], [-0.41, 3.09, 20.983], [-3.927, 5.251, 20.906], [-3.298, 10.967, 21.699], [-5.299, 8.109, 21.697], [-8.762, 10.232, 21.749], [-0.252, 0.942, 21.779], [0.209, 8.821, 21.729], [-6.761, 13.09, 21.746], [1.746, 3.799, 21.784], [-1.792, 5.964, 21.734], [-6.034, 10.602, 23.189], [-4.034, 13.458, 23.197], [-7.505, 15.582, 23.233], [0.976, 6.304, 23.199], [-2.554, 8.47, 23.15], [-9.504, 12.725, 23.239], [-1.024, 3.447, 23.195], [-4.554, 5.611, 23.155], [-6.158, 12.742, 24.037], [-8.156, 9.891, 24.034], [-11.657, 12.015, 24.034], [0.834, 8.455, 23.962], [-2.672, 10.61, 23.966], [-9.652, 14.873, 24.041], [-1.161, 5.592, 23.963], [-4.668, 7.755, 23.96], [-3.91, 11.32, 23.987], [-5.905, 8.465, 23.98], [-9.394, 10.585, 24.045], [-0.884, 1.305, 24.011], [-0.403, 9.182, 23.954], [-7.391, 13.447, 24.047], [1.119, 4.16, 24.021], [-2.396, 6.329, 23.952], [-5.042, 12.001, 25.513], [-7.013, 9.182, 25.502], [-10.528, 11.302, 25.528], [1.973, 7.756, 25.447], [-1.546, 9.877, 25.424], [-8.514, 14.176, 25.535], [-0.033, 4.875, 25.458], [-3.519, 7.054, 25.42], [-5.765, 14.513, 25.535], [-7.762, 11.659, 25.538], [0.728, 2.372, 25.482], [-2.79, 4.539, 25.367], [-6.285, 6.674, 25.424], [2.732, 5.236, 25.482], [-0.79, 7.385, 25.376], [-4.291, 9.532, 25.437]]}, "structure_relaxed_in_r2scan": {"lattice_angstrom": [[4.002, 5.714, 0.0], [-12.006, 11.427, 0.0], [-4.381, 1.997, 42.017]], "species": ["C", "C", "C", "C", "C", "C", "C", "C", "C", "C", "C", "C", "C", "C", "C", "C", "Sc", "Sc", "Sc", "Sc", "Sc", "Sc", "Sc", "Sc", "Sc", "Sc", "Sc", "Sc", "Sc", "Sc", "Sc", "Sc", "P", "P", "P", "P", "P", "P", "In", "In", "Ga", "P", "P", "Ga", "P", "Ga", "Ga", "Ga", "In", "In", "P", "In", "In", "In", "P", "P", "P", "P", "Ga", "P", "Ga", "P", "Ga", "P", "Ga", "P", "Ga", "P", "P", "In", "P", "In", "P", "In", "P", "In", "P", "In", "Ga", "P", "Ga", "P", "Ga", "P", "Ga", "P", "Ga", "P", "P", "In", "P", "In", "P", "In", "P", "In", "P", "In", "Ga", "P", "Ga", "P", "Ga", "P", "Ga", "P", "Ga", "P", "P", "In", "P", "In", "P", "In", "P", "In", "P", "In", "Ga", "P", "Ga", "P", "Ga", "P", "Ga", "P", "Ga", "P", "P", "P", "P", "P", "P", "In", "In", "In", "In", "In", "Ga", "Ga", "Ga", "Ga", "P", "Ga", "P", "P", "P", "P", "P", "P", "P", "P", "Sc", "In", "P", "In", "In", "Sc", "In", "In", "Ga", "Ga", "Ga", "Ga", "Ga", "P", "P", "P", "P", "P", "Sc", "Sc", "Sc", "Sc", "Sc", "Sc", "Sc", "Sc", "Sc", "Sc", "Sc", "Sc", "Sc", "Sc", "Sc", "Sc", "C", "C", "C", "C", "C", "C", "C", "C", "C", "C", "C", "C", "C", "C", "C", "C", "Co", "Co", "Co", "Co", "Co", "Co", "Co", "Co", "Sc", "Sc", "Sc", "Sc", "Sc", "Sc", "Sc", "Sc", "C", "C", "C", "C", "C", "C", "C", "C", "C", "C", "C", "C", "C", "C", "C", "C", "Sc", "Sc", "Sc", "Sc", "Sc", "Sc", "Sc", "Sc", "Sc", "Sc", "Sc", "Sc", "Sc", "Sc", "Sc", "Sc", "C", "C", "C", "C", "C", "C", "C", "C", "C", "C", "C", "C", "C", "C", "C", "C", "Co", "Co", "Co", "Co", "Co", "Co", "Co", "Co", "Sc", "Sc", "Sc", "Sc", "Sc", "Sc", "Sc", "Sc"], "cartesian_positions_angstrom": [[-8.558, 10.715, -15.108], [1.993, 4.293, -15.131], [-0.032, 1.388, -15.119], [-8.806, 15.026, -15.117], [-10.802, 12.181, -15.12], [-0.26, 5.718, -15.092], [-4.973, 8.587, -15.01], [-3.744, 7.88, -15.021], [-1.476, 6.408, -15.043], [-7.316, 10.035, -15.04], [-6.541, 13.537, -15.041], [-2.994, 11.424, -14.98], [-5.278, 12.933, -15.009], [-2.254, 2.888, -15.072], [-1.788, 10.705, -14.967], [-3.474, 3.558, -15.021], [-0.102, 3.541, -14.486], [-8.707, 12.881, -14.45], [-6.711, 15.729, -14.454], [1.87, 6.445, -14.417], [-5.178, 10.768, -14.337], [-3.623, 5.703, -14.349], [-7.153, 7.879, -14.296], [-1.552, 8.532, -14.242], [-8.106, 10.54, -12.823], [-4.296, 8.17, -12.745], [2.553, 3.983, -12.74], [-0.635, 5.946, -12.662], [-11.456, 12.504, -12.668], [-6.063, 13.24, -12.598], [-2.335, 11.098, -12.548], [-2.653, 3.163, -12.583], [-6.756, 15.696, -11.975], [-8.896, 12.982, -11.957], [-0.089, 3.538, -11.979], [-4.936, 10.549, -11.88], [-3.23, 5.837, -11.869], [1.953, 6.375, -11.877], [-7.135, 8.458, -11.354], [-1.523, 8.352, -11.067], [-7.713, 16.876, -10.13], [-6.125, 12.748, -9.958], [-9.753, 12.608, -9.99], [-4.484, 5.055, -10.04], [-6.196, 6.718, -9.842], [-7.831, 11.046, -9.886], [0.612, 6.689, -9.784], [-4.302, 11.369, -9.676], [-1.98, 2.754, -8.227], [-1.949, 8.401, -8.184], [-0.02, 4.612, -8.201], [1.91, 2.958, -8.061], [-6.086, 14.265, -7.989], [-6.015, 8.503, -7.956], [-8.022, 15.872, -8.021], [-3.988, 9.953, -7.874], [-3.979, 4.337, -7.886], [-8.027, 9.99, -7.83], [-8.004, 11.427, -6.003], [-6.003, 12.735, -6.003], [-4.002, 5.714, -6.003], [-2.001, 7.021, -6.003], [-4.002, 11.427, -6.003], [-6.003, 7.021, -6.003], [4.002, 5.714, -6.003], [-10.005, 12.735, -6.003], [0.0, 5.714, -6.003], [2.001, 7.021, -6.003], [-8.004, 10.119, -4.002], [-6.003, 14.284, -4.002], [-4.002, 4.406, -4.002], [-2.001, 8.57, -4.002], [-4.002, 10.119, -4.002], [-6.003, 8.57, -4.002], [-8.004, 15.833, -4.002], [2.001, 2.857, -4.002], [0.0, 4.406, -4.002], [-2.001, 2.857, -4.002], [-8.004, 11.427, -2.001], [-6.003, 12.735, -2.001], [-4.002, 5.714, -2.001], [-2.001, 7.021, -2.001], [-4.002, 11.427, -2.001], [-6.003, 7.021, -2.001], [4.002, 5.714, -2.001], [-10.005, 12.735, -2.001], [0.0, 5.714, -2.001], [2.001, 7.021, -2.001], [-8.004, 10.119, 0.0], [-6.003, 14.284, 0.0], [-4.002, 4.406, 0.0], [-2.001, 8.57, 0.0], [-4.002, 10.119, 0.0], [-6.003, 8.57, 0.0], [-8.004, 15.833, 0.0], [2.001, 2.857, 0.0], [0.0, 4.406, 0.0], [-2.001, 2.857, 0.0], [-8.004, 11.427, 2.001], [-6.003, 12.735, 2.001], [-4.002, 5.714, 2.001], [-2.001, 7.021, 2.001], [-4.002, 11.427, 2.001], [-6.003, 7.021, 2.001], [4.002, 5.714, 2.001], [-10.005, 12.735, 2.001], [0.0, 5.714, 2.001], [2.001, 7.021, 2.001], [-8.004, 10.119, 4.002], [-6.003, 14.284, 4.002], [-4.002, 4.406, 4.002], [-2.001, 8.57, 4.002], [-4.002, 10.119, 4.002], [-6.003, 8.57, 4.002], [-8.004, 15.833, 4.002], [2.001, 2.857, 4.002], [0.0, 4.406, 4.002], [-2.001, 2.857, 4.002], [-8.004, 11.427, 6.003], [-6.003, 12.735, 6.003], [-4.002, 5.714, 6.003], [-2.001, 7.021, 6.003], [-4.002, 11.427, 6.003], [-6.003, 7.021, 6.003], [4.002, 5.714, 6.003], [-10.005, 12.735, 6.003], [0.0, 5.714, 6.003], [2.001, 7.021, 6.003], [-0.029, 4.325, 7.844], [-4.012, 4.338, 7.891], [-8.036, 15.844, 7.981], [-8.024, 10.016, 7.982], [-3.973, 10.184, 8.095], [-9.999, 14.275, 7.986], [-5.951, 8.574, 8.045], [-6.081, 14.242, 8.05], [-2.033, 8.523, 8.116], [-2.018, 2.781, 8.09], [0.106, 5.683, 9.699], [-3.92, 5.654, 9.778], [-8.12, 11.251, 9.986], [-8.13, 17.182, 9.933], [-10.02, 12.638, 9.897], [-3.976, 11.584, 10.088], [-6.155, 12.646, 10.055], [-1.936, 6.984, 10.19], [-5.869, 7.096, 10.152], [1.92, 7.125, 10.211], [0.246, 4.24, 11.503], [-3.98, 4.331, 11.705], [-8.114, 15.908, 11.971], [-8.239, 9.851, 12.075], [-0.049, 7.325, 12.385], [-10.1, 13.844, 12.15], [-4.272, 10.756, 12.296], [-5.951, 8.789, 12.189], [-6.284, 13.966, 12.225], [-3.502, 6.758, 12.526], [-1.781, 3.909, 12.899], [-2.152, 9.371, 12.784], [-10.769, 11.572, 13.338], [1.834, 5.361, 13.055], [-8.672, 10.451, 14.364], [-1.62, 5.965, 14.521], [-3.331, 11.006, 14.552], [-5.136, 7.842, 14.565], [-6.809, 13.134, 14.669], [0.258, 8.603, 14.825], [1.71, 3.792, 14.929], [-0.298, 0.953, 14.959], [-9.654, 12.827, 15.584], [-7.651, 15.617, 15.627], [-4.457, 5.44, 15.527], [-5.996, 10.555, 15.55], [-2.488, 8.366, 15.597], [-4.063, 13.48, 15.586], [1.087, 6.26, 15.655], [-0.965, 3.384, 15.704], [-8.77, 10.244, 17.171], [-3.262, 10.912, 17.191], [-5.28, 8.056, 17.167], [-6.792, 13.106, 17.233], [-1.734, 5.906, 17.266], [0.236, 8.762, 17.313], [1.73, 3.802, 17.411], [-0.239, 0.913, 17.42], [-6.901, 15.26, 17.95], [-5.126, 5.898, 17.891], [-7.419, 7.374, 17.885], [-6.627, 10.94, 17.897], [-8.907, 12.399, 17.942], [-3.894, 5.227, 17.933], [-5.418, 10.222, 17.894], [-8.148, 15.89, 18.012], [-4.643, 13.789, 17.902], [-3.147, 8.749, 17.916], [-1.919, 8.06, 17.95], [-10.135, 13.062, 18.011], [0.379, 6.617, 18.004], [-1.633, 3.758, 18.004], [-0.4, 3.089, 18.029], [1.611, 5.96, 18.031], [-4.286, 9.506, 19.389], [-6.282, 6.645, 19.384], [-5.757, 14.51, 19.42], [2.74, 5.203, 19.511], [-0.782, 7.353, 19.453], [-7.757, 11.646, 19.416], [0.745, 2.357, 19.51], [-2.779, 4.508, 19.444], [-5.019, 12.009, 19.404], [-7.028, 9.149, 19.396], [-10.48, 11.274, 19.502], [1.981, 7.718, 19.524], [-1.544, 9.86, 19.437], [-8.49, 14.128, 19.508], [-0.031, 4.86, 19.526], [-3.54, 7.006, 19.43], [-3.153, 8.801, 20.889], [-5.153, 5.944, 20.886], [-4.629, 13.796, 20.895], [-8.117, 15.929, 20.96], [0.364, 6.654, 20.946], [-6.633, 10.934, 20.894], [-10.118, 13.074, 20.961], [-1.637, 3.801, 20.944], [-5.409, 10.22, 20.884], [-7.41, 7.361, 20.886], [-6.887, 15.203, 20.945], [1.593, 5.913, 20.959], [-1.925, 8.073, 20.901], [-8.887, 12.345, 20.947], [-0.407, 3.058, 20.958], [-3.926, 5.218, 20.896], [-3.292, 10.943, 21.693], [-5.292, 8.086, 21.688], [-8.753, 10.21, 21.733], [-0.248, 0.919, 21.753], [0.214, 8.796, 21.713], [-6.753, 13.066, 21.733], [1.751, 3.777, 21.76], [-1.786, 5.939, 21.717], [-6.023, 10.58, 23.193], [-4.024, 13.438, 23.195], [-7.496, 15.562, 23.217], [0.98, 6.282, 23.181], [-2.546, 8.447, 23.149], [-9.498, 12.705, 23.222], [-1.021, 3.425, 23.175], [-4.547, 5.59, 23.151], [-6.153, 12.714, 24.032], [-8.149, 9.863, 24.023], [-11.653, 11.986, 24.007], [0.829, 8.42, 23.948], [-2.672, 10.58, 23.966], [-9.646, 14.844, 24.018], [-1.161, 5.558, 23.954], [-4.665, 7.724, 23.961], [-3.903, 11.3, 23.986], [-5.894, 8.444, 23.976], [-9.377, 10.575, 24.03], [-0.875, 1.291, 23.986], [-0.398, 9.163, 23.945], [-7.374, 13.438, 24.038], [1.128, 4.146, 24.001], [-2.39, 6.306, 23.944], [-5.026, 11.994, 25.518], [-7.009, 9.152, 25.496], [-10.519, 11.285, 25.512], [1.972, 7.72, 25.425], [-1.536, 9.862, 25.422], [-8.51, 14.154, 25.522], [-0.029, 4.842, 25.447], [-3.526, 7.017, 25.418], [-5.757, 14.504, 25.509], [-7.753, 11.646, 25.522], [0.732, 2.352, 25.448], [-2.783, 4.509, 25.364], [-6.28, 6.658, 25.431], [2.74, 5.215, 25.452], [-0.79, 7.36, 25.376], [-4.278, 9.512, 25.44]]}}], "notes_on_the_results": {"notes": ["in cells 1 and 2 the two interfaces together are rich in the semiconductor's anions, as the search could choose among a face's endings and add atoms; a real contact with fewer to draw on could have another barrier", "in 2 of its 3 cells the two crystals have mixed, so the interface isn't abrupt: the barrier there is that of the mixed layer found, and not of the contact's own crystal and face, and the interface energy includes the heat of that reaction, as far as this thin cell and short search let it go", "the search could add or remove atoms at the chemical potentials given, as if from a reservoir, and the interface energy includes what that gained; had the two crystals been their only source, with pure elements left over or the alloy's proportions shifted, the same cells would give 1.16 J/m², or less if those elements reacted in turn"]}, "run_times": ["structure search with the learned potential PET-MAD, 4 runs (149 to 282 atoms): 867 to 1,688 s each on 16 vCPUs (AMD EPYC, Intel Xeon).", "r²SCAN relaxation in our DFT code, 2 runs (149 to 214 atoms): 264 to 321 s each on 16 vCPUs (AMD EPYC).", "r²SCAN single point in our DFT code (214 atoms): 566 s on 60 vCPUs (AMD EPYC).", "r²SCAN single point in our DFT code (149 atoms): 124 s on 16 vCPUs (AMD EPYC).", "r²SCAN relaxation in our DFT code (282 atoms): 1,329 s on 60 vCPUs (Intel Xeon).", "r²SCAN single point in our DFT code (282 atoms): 307 s on 60 vCPUs (Intel Xeon)."]}